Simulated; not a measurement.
{"material": "amorphous Hf₇₄Si₂₆ oxynitride with 43% N", "nominal_atomic_percent": {"Hf": 27.97, "N": 26.75, "O": 35.46, "Si": 9.83}, "how_its_cells_were_made": "The learned potential PET-MAD-S 1.6 cooled 6 melts of about 100 atoms (starting temperature 4200 to 4500 K) at 93 to 99 K/ps, with its pressure corrected to DFT's, to 45% of their starting temperature, and then to 300 K in a few ps. VASP, in r²SCAN+rVV10 without spin, then relaxed each glass's atoms and volume at 0 K. Springs kept the hot anions from pairing. So fast a quench leaves more disorder than a real glass has, and the composition may really crystallise or unmix.", "cell": "Number 3 of 6. One cell's values scatter about the glass's.", "atoms_in_the_cell": {"Hf": 28, "N": 26, "O": 35, "Si": 9}, "structure": {"method": "A learned potential's quench, last relaxed in r²SCAN+rVV10 by our DFT code.", "cubic_cell_side_angstrom": 10.783, "positions_angstrom": {"Hf": [[10.39, 2.86, 5.08], [9.73, 0.31, 8.01], [0.3, 8.38, 2.98], [4.52, 8.02, 7.82], [6.21, 10.16, 2.73], [8.89, 10.78, 4.48], [2.01, 5.95, 4.12], [8.51, 2.19, 10.48], [6.75, 2.81, 4.8], [5.1, 1.72, 0.16], [4.65, 7.58, 3.79], [1.1, 8.6, 8.96], [6.41, 4.84, 9.49], [5.2, 7.52, 0.52], [9.54, 5.85, 4.87], [1.27, 5.87, 7.28], [5.52, 2.38, 7.82], [10.03, 8.33, 6.51], [4.53, 0.46, 5.21], [8.26, 7.98, 1.69], [3.26, 4.28, 10.41], [10.26, 5.35, 1.89], [2.6, 9.69, 0.91], [8.88, 7.27, 9.5], [9.07, 3.91, 7.94], [2.21, 9.09, 5.9], [6.72, 5.82, 6.6], [6.5, 9.85, 9.53]], "N": [[9.36, 6.88, 3.08], [2.5, 7.66, 7.6], [5.59, 7.44, 5.76], [8.51, 1.97, 4.56], [2.67, 7.84, 4.43], [10.07, 8.98, 1.33], [9.8, 9.31, 9.34], [3.92, 5.63, 3.38], [10.66, 7.09, 8.25], [1.29, 6.68, 2.3], [7.38, 3.09, 8.8], [1.8, 2.66, 10.74], [4.82, 3.45, 9.53], [9.96, 3.4, 9.68], [3.62, 6.11, 0.32], [10.72, 4.52, 3.79], [0.46, 6.94, 5.54], [6.21, 3.99, 3.1], [3.9, 3.29, 1.52], [4.66, 8.81, 9.72], [7.98, 5.71, 8.35], [7.26, 8.18, 10.51], [8.26, 7.43, 6.04], [6.27, 8.02, 2.4], [1.54, 10.04, 2.52], [0.97, 5.14, 0.34]], "O": [[8.68, 3.96, 1.58], [8.19, 10.06, 2.73], [7.02, 9.75, 4.94], [3.98, 3.11, 4.36], [1.69, 4.42, 8.78], [8.94, 10.2, 6.54], [5.77, 1.18, 3.68], [2.45, 0.2, 4.86], [10.48, 4.59, 6.56], [5.86, 3.97, 6.5], [6.57, 9.05, 7.6], [9.74, 0.79, 0.36], [5.3, 0.83, 9.16], [8.08, 0.59, 9.15], [6.77, 2.7, 0.77], [2.65, 4.84, 5.96], [4.63, 9.7, 3.93], [10.76, 0.97, 4.13], [6.12, 1.31, 6.21], [5.37, 6.16, 8.28], [1.76, 7.9, 10.76], [1.11, 10.29, 10.33], [0.7, 9.84, 7.29], [9.19, 6.44, 0.43], [3.72, 2.24, 6.73], [6.52, 5.32, 0.67], [10.49, 9.32, 4.7], [1.53, 2.6, 5.42], [9.82, 2.09, 7.07], [1.89, 1.91, 2.77], [4.0, 9.75, 6.6], [3.43, 0.79, 0.94], [3.88, 8.44, 1.72], [8.05, 4.58, 5.53], [6.13, 0.03, 0.74]], "Si": [[6.91, 8.54, 6.02], [2.56, 2.19, 1.36], [1.99, 6.46, 0.76], [2.96, 3.24, 5.69], [4.47, 4.07, 3.02], [7.07, 4.1, 1.68], [1.46, 0.56, 3.58], [0.75, 3.81, 10.07], [10.28, 10.06, 0.08]]}}, "density": {"method": "The volume that VASP's r²SCAN+rVV10 gave after the learned potential's quench.", "known_error": "It was 4% from the measured density (root mean square) in 45 oxide glasses and dense films.", "g_per_cm3": 8.18}, "thermal_conductivity": {"method": "Calculated by the harmonic theory of Allen and Feldman, in r²SCAN+rVV10 without spin, by our plane-wave PAW DFT code. That relaxed the cell's atoms again at its volume, to 0.003 eV/Å, and found its force constants by perturbation theory, at 500 eV and Γ. They were interpolated to 4×4×4 wavevectors, with the long-ranged forces of the Born charges. A mode's diffusivity sums its couplings to the others by the heat flux, and we gave that sum's delta function a Gaussian's standard deviation of 1.3 meV, which is four spacings of the lower half of the modes. The modes have Bose–Einstein statistics, and the structure is frozen at every temperature. Anharmonicity, the long free paths of sound waves, any electrons' heat and a film's interfaces are left out.", "known_error": "It usually reads low, and it failed its check on films. For about 55 bulk oxide glasses at room temperature, it gave a median 0.8 of the measured value, and 0.65 to 1.1 for eight in ten. About a quarter of those were measured as diffusivities, which we multiplied by our own heat capacities. For 19 oxide and nitride films the median was 0.8 too, but that range was 0.5 to 1.6, and it predicted the changes between one laboratory's films no better than assuming none. In–Zn and In–Ga–Zn oxides read 0.45 to 0.75, and no oxide of Hf or Zr could be checked. Other temperatures are nearly unchecked, and the cold values can be much lower still, as Si₃N₄'s was at 100 K.", "at_300_k_w_per_m_k": 0.703, "along_x_y_and_z_at_300_k_w_per_m_k": [0.701, 0.733, 0.675], "by_temperature_w_per_m_k": {"100 K": 0.34, "150 K": 0.466, "200 K": 0.567, "250 K": 0.645, "300 K": 0.703, "400 K": 0.779, "500 K": 0.823, "600 K": 0.85}}, "dielectric_response": {"method": "Perturbation theory in r²SCAN+rVV10 by our DFT code, on a shifted 2×2×2 mesh, with the ions' part from the harmonic modes at Γ. One soft mode can dominate that part in a cell.", "known_error": "These weren't themselves checked against measurements. In 356 oxide cells both constants were a median 2% above those of a method in VASP, whose static constant erred by about 25% against measured oxides. That one was 1.6 to 1.8 times too high for five of nine films with much La or Zr, and only 0.4 to 0.6 of the four highest measured constants, those of Nb₂O₅, SrTa₂O₆, LaLuO₃ and a bismuth borate.", "electronic_dielectric_constant": 4.97, "static_dielectric_constant": 17.7, "mean_born_charges_e": {"Hf": 4.76, "N": -3.02, "O": -2.49, "Si": 3.6}}, "run_times": ["r²SCAN+rVV10 relaxation, perturbation theory with a field and Allen–Feldman sums in our DFT code (98 atoms): 676 s on 16 vCPUs (AMD EPYC)."]}